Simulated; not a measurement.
{"formula": "Li2GeF6", "space_group": "P4_2/mnm", "property": "point defect", "of": {"defect": "interstitial F"}, "method": {"name": "DD-RSH-CAM supercell at one k-point, with the atoms held where r²SCAN left them after a search in PBEsol, and corrected for its size", "program": "VASP 6.6.1, with our DFT code for the band gap and the permittivities, and pydefect 0.10.1 for the correction"}, "notes": ["Charges from +1 to −1 were calculated, in a supercell of 90 atoms whose images lie 9.9 Å apart. There, at one mean-value k-point, away from Γ, VASP relaxed nine defect structures with PBEsol, and then, with r²SCAN, the best at each charge that the defect held. A relaxation stops, often at its first step in the second functional, once it is predicted to gain under 4 meV more in the first or 8 meV in the second, and that gain is counted. One that runs out of steps may have up to 50 meV left. The size correction (after Kumagai and Oba) uses a static permittivity of 5.6 to 6.3 by axis.", "Each charge's spin was chosen at a k-point that splits degenerate levels, and in PBEsol unless another came close there, so a higher one may be the true one. Only its likeliest places were calculated, so a lower one may have been missed. Only the nearest neighbours are listed, so longer bonds may be left out.", "The remaining notes are on the crystal's structure and ground state.", "The gap of a halide in r²SCAN is typically 25 to 35% too narrow, by our tests."], "caution": "Some of these results are doubtful; see the notes after them.", "values": {"host_band_gap_eV": 13.68, "stable_charges": [1, 0, -1], "transition_levels": [{"charges": "+1/0", "above_valence_band_eV": 3.02, "below_conduction_band_eV": 10.65}, {"charges": "0/-1", "above_valence_band_eV": 6.65, "below_conduction_band_eV": 7.03}]}, "structure": {"cell": {"a": 4.558, "c": 8.756}, "sites": [["Li", "4e", 0, 0, 0.3384], ["Ge", "2a", 0, 0, 0], ["F", "4f", 0.2805, 0.2805, 0], ["F", "8j", 0.3096, 0.3096, 0.3493]], "relaxed_in": "r²SCAN", "starting_structure": "a calculated one from the Materials Project"}, "ground_state": {"method": "r²SCAN", "program": "our DFT code", "energy_above_hull_meV_per_atom": 0, "magnetic_order": "none"}, "notes_on_the_results": {"notes": ["VASP then ran DD-RSH-CAM on three of the defect's structures and on the perfect cell, with the atoms held. Those are the states that were stable in r²SCAN or might become so, and the hybrid hasn't tested any other charge. The valence-band top is the perfect cell's highest level, moved by r²SCAN's step from its k-point to the true top, and the gap of 13.7 eV is DD-RSH-CAM's by our DFT code. DD-RSH-CAM's share of exact exchange falls from 100% at short range to 49% at long range, which is the inverse of the crystal's electronic permittivity, and is half way between at 0.3 Å.", "As the Fermi level rises through the gap, the defect's charge goes from +1 to 0, then −1. (+1/0) lies 3.02 eV above the valence-band top and 10.65 eV below the conduction-band bottom. (0/−1) lies 6.65 eV above the valence-band top and 7.03 eV below the conduction-band bottom.", "Counting from the valence-band top, the study from r²SCAN's energies, in HSE06's gap of 8.8 eV, has (+1/0) at 1.35 eV; (0/−1) at 3.37 eV. That puts (+1/0) 7.47 eV and (0/−1) 5.44 eV below HSE06's conduction-band bottom.", "At a charge of −1, it has 4 Li at 1.93 Å. At a charge of 0, with one unpaired electron and 80% of the atoms' spin on one F, it has 2 F at 1.87 to 2.24 Å and 2 Li at 1.95 to 2.04 Å. At a charge of +1, it has 2 F at 1.66 to 1.72 Å and 1 Li at 1.96 Å.", "At a charge of +1, DD-RSH-CAM leaves a force of 3.2 eV/Å, net of any in the perfect cell, on an atom, so that state might gain up to some tenths of an eV by relaxing.", "In the study in r²SCAN, the last hole at a charge of +1 is bound hardly more deeply, if at all, than one that traps itself in the perfect crystal, which gains 1.67 eV with its self-interaction avoided. So it may belong or pass to the host, and that charge may not be stable. In our tests on seven alkali halides, DD-RSH-CAM's gap was within 0.45 eV of the measured one in five, and 0.8 and 1.3 eV too wide in the two fluorides. So this gap may be too wide, and levels may lie nearer one edge or both than is given."], "on_the_method": {"known_error": "This sort of defect wasn't checked systematically, but donors' levels deeper than 0.1 eV were 0.4 eV from measured ones on average, and anion vacancies' 0.2 eV."}}, "run_times": {"this_property": ["Our DFT code, r²SCAN DFPT permittivity and Born charges with their ground state (18 atoms, 75 k-points, further k-points of its own for the field's response): 9 s on 16 vCPUs (AMD EPYC).", "Our DFT code, RPA@r²SCAN dielectric matrix at one q-point with its ground state (18 atoms, 4 k-points, 759 empty bands, 150 eV screening cutoff): 22 s on 16 vCPUs (Intel Xeon).", "Our DFT code, DD-RSH-CAM single point (18 atoms, 32 k-points): 16 s on 16 vCPUs (Intel Xeon).", "Our DFT code, DD-RSH-CAM's screened stand-in single point with band energies (18 atoms, 32 k-points, bands at 1 k-point): 16 s on 16 vCPUs (AMD EPYC).", "Our DFT code, r²SCAN single point (18 atoms, 75 k-points): 6 s on 4 vCPUs (AMD EPYC).", "Our DFT code, HSE06 single point with band energies (18 atoms, 32 k-points, bands at 1 k-point): 19 s on 16 vCPUs (Intel Xeon).", "Our DFT code, r²SCAN single point with band energies (18 atoms, 128 k-points, bands at 4 k-points): 16 s on 4 vCPUs (Intel Xeon).", "Our DFT code, r²SCAN DFPT Γ-point phonons, permittivity and Born charges with their ground state (18 atoms, 75 k-points, further k-points of its own for the field's response): 36 s on 16 vCPUs (AMD EPYC).", "pydefect, finite-size charge corrections, 11 runs: 2 to 4 s each on 4 vCPUs, summing to 24 s.", "Its runs, timed or not, include those on the perfect crystal, and the semilocal search for the defect's structures."]}}